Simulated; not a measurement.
{"material": "Hf0.5Zr0.5O2 with Ca on 6.25% of the cation sites and Ta on 12.5% of the cation sites, stress-free", "wanted": "its permittivity, stiffness and piezoelectric constants", "series": ["Hf0.5Zr0.5O2 with 2 X on cation sites and 4 Ta on cation sites, in a cell of 32 formula units, stress-free: the element X changes", "Hf0.5Zr0.5O2 with n Ca on cation sites and 2n Ta on cation sites, in a cell of 32 formula units, stress-free: the number n changes", "Fluorite oxides with 2 Ca on cation sites and 4 Ta on cation sites, in a cell of 32 formula units, stress-free: the host changes"], "method": "Plane-wave PAW DFT in our DFT code, at 0 K, in a neutral periodic cell of 32 formula units, Hf13Zr13Ta4Ca2O64, with a smooth cutoff centred at 570 eV (510 in HSE06). Structures were searched with the learned potential PET-MAD, and relaxed on the forces of r²SCAN+rVV10. The cations are in one fixed quasi-random arrangement. The search for the tetragonal phase leans against forms in which Hf and Zr lose their eighth bond, so such a form can lie lower. The cell's edges are relaxed and its angles held, but for the monoclinic one. Values in r²SCAN, PBEsol, LDA and HSE06 are each relaxed again in that functional, on its own lattice. Gaps are between the last filled and the first empty level on four k-points that include Γ, after a search for lower electronic states. Optical permittivities and Born charges are by perturbation theory, on k-points that our DFT code refines. The ions' harmonic response, the stiffness and the Berry phases are by finite differences on the k-point (¼, ¼, ¼), and in HSE06 on those four points.", "definitions": "Permittivities are relative and at fixed strain, stiffnesses are at fixed field, and piezoelectric constants are the proper ones. All are those of one domain, with no part from moving walls, hopping defects or a change of phase. Axes 1, 2 and 3 are x, y and z, which lie along or near each cell's a, b and c. In the polar phase a is the long axis, and c points along the polarisation as counted from the fluorite structure. The tetragonal phase has a cell like the fluorite's, and its fourfold axis is that of its largest shift, which is usually a. d33f is along c, with the plane across it clamped. A mean is a third of the trace. The effective polar frequency is that at which one vibration with all the Born charges' strength would give the ions' part of the permittivity. The shifts are means along axis 3, for a field or a strain along it, and linearity is tested only there. Coordinations are Hoppe's effective ones.", "known_errors": ["Mean errors of r²SCAN+rVV10 against measurements at room temperature, with marks that were set beforehand: monoclinic and polar fluorites' static permittivity, 17% on 4 values (mark 25%); bulk yttria-stabilised zirconia's static permittivity, 21% on 4 values (mark 20%) and 44% on 1 change with doping, which misses; doped tetragonal and cubic films' static permittivity, 41% on 6 values (mark 25%), which misses; yttria-stabilised zirconia's optical permittivity, 9% on 1 value (mark 10%).", "For HfO2 and its alloys alone, the sizes were off by these amounts: static permittivity −31 to +145% (8 values).", "For ZrO2 and its alloys alone, the sizes were off by these amounts: static permittivity −11 to +27% (6 values); optical permittivity +9% (1 value).", "Laboratories differ by up to about half on these permittivities. Stiffnesses, piezoelectric constants, strained films and uncompensated vacancies weren't checked against measurements.", "Against denser k-meshes, in one or two doped cells, the semilocal permittivities, stiffnesses and e33 moved by 0.2% at most, and the shears' e by under 2%, but the one k-point splits tetragonal HfO2's two equal principal values by up to 6%.", "In 16 polar cells VASP, along our DFT code's patterns of shifts, differed on average by 2.9% in the ions' part of ε33, 3.7% in e33 and 0.6% in C33.", "In 3 doped hafnias, the standard deviation between two or three quasi-random arrangements was 0 to 2% in the monoclinic phase's mean static permittivity, 1 to 5% in the polar one's, 18 to 39% in the tetragonal one's and 7 to 43% in e33.", "In 5 doped zirconias, the standard deviation between two or three quasi-random arrangements was 0 to 1% in the monoclinic phase's mean static permittivity, 1 to 10% in the polar one's, 2 to 7% in the tetragonal one's and 3 to 32% in e33."], "doubts": ["Some of these results are doubtful; see the notes after them."], "phases": {"polar orthorhombic (Pca2₁)": {"mean_static_permittivity": {"r²SCAN+rVV10": 24.2, "r²SCAN": 25.3, "PBEsol": 25.5, "LDA": 23.9, "HSE06": 24.6}, "static_permittivity_11_22_33": {"r²SCAN+rVV10": [21.1, 26.4, 25.0], "r²SCAN": [21.6, 28.0, 26.3], "PBEsol": [22.3, 28.4, 25.9], "LDA": [21.0, 26.5, 24.1], "HSE06": [20.8, 27.2, 25.8]}, "mean_optical_permittivity": {"r²SCAN+rVV10": 4.92, "r²SCAN": 4.89, "PBEsol": 5.36, "LDA": 5.37, "HSE06": 4.56}, "e33_C_per_m2": {"r²SCAN+rVV10": -1.67, "r²SCAN": -1.57, "PBEsol": -1.56, "LDA": -1.76, "HSE06": -1.61}, "e31_C_per_m2": {"r²SCAN+rVV10": -1.81, "r²SCAN": -2.2, "PBEsol": -1.72, "LDA": -1.32, "HSE06": -2.34}, "e32_C_per_m2": {"r²SCAN+rVV10": -1.69, "r²SCAN": -1.72, "PBEsol": -1.59, "LDA": -1.53, "HSE06": -1.67}, "e15_C_per_m2": {"r²SCAN+rVV10": -0.19, "r²SCAN": -0.26, "PBEsol": -0.18, "LDA": -0.1, "HSE06": -0.29}, "e24_C_per_m2": {"r²SCAN+rVV10": 0.76, "r²SCAN": 0.78, "PBEsol": 0.8, "LDA": 0.83, "HSE06": 0.7}, "d33_pm_per_V": {"r²SCAN+rVV10": -2.9, "r²SCAN": -2.3, "PBEsol": -2.7, "LDA": -3.6, "HSE06": -2.3}, "d31_pm_per_V": {"r²SCAN+rVV10": -3.2, "r²SCAN": -5.2, "PBEsol": -3.2, "LDA": -1.3, "HSE06": -6.1}, "d32_pm_per_V": {"r²SCAN+rVV10": -2.3, "r²SCAN": -2.1, "PBEsol": -2.2, "LDA": -2.2, "HSE06": -1.7}, "d15_pm_per_V": {"r²SCAN+rVV10": -2.1, "r²SCAN": -3.2, "PBEsol": -2.2, "LDA": -1.0, "HSE06": -3.8}, "d24_pm_per_V": {"r²SCAN+rVV10": 8.7, "r²SCAN": 9.2, "PBEsol": 10.0, "LDA": 9.7, "HSE06": 8.2}, "d33f_pm_per_V": {"r²SCAN+rVV10": -4.61, "r²SCAN": -4.33, "PBEsol": -4.44, "LDA": -4.89, "HSE06": -4.32}, "C11_C22_C33_GPa": {"r²SCAN+rVV10": [365, 381, 364], "r²SCAN": [332, 378, 367], "PBEsol": [351, 366, 352], "LDA": [394, 385, 362], "HSE06": [320, 387, 375]}, "C23_C13_C12_GPa": {"r²SCAN+rVV10": [125, 107, 142], "r²SCAN": [124, 95, 127], "PBEsol": [124, 108, 139], "LDA": [132, 127, 161], "HSE06": [125, 89, 122]}, "C44_C55_C66_GPa": {"r²SCAN+rVV10": [88, 88, 126], "r²SCAN": [85, 79, 120], "PBEsol": [81, 82, 119], "LDA": [86, 92, 130], "HSE06": [87, 76, 119]}, "Hill_bulk_and_shear_moduli_GPa": {"r²SCAN+rVV10": [206, 108], "r²SCAN": [196, 104], "PBEsol": [201, 101], "LDA": [220, 108], "HSE06": [193, 104]}, "gap_eV": {"r²SCAN+rVV10": 3.97, "r²SCAN": 3.99, "PBEsol": 3.49, "LDA": 3.46, "HSE06": 5.16}, "lattice_constants_A": {"r²SCAN+rVV10": [5.254, 5.033, 5.069], "r²SCAN": [5.272, 5.045, 5.086], "PBEsol": [5.246, 5.029, 5.063], "LDA": [5.199, 4.99, 5.019], "HSE06": [5.264, 5.04, 5.08]}, "what_explains_them_in_r²SCAN+rVV10": {"volume_per_cation_site_A3": 33.51, "density_g_per_cm3": 8.261, "by_element": {"Ta": {"coordination": 6.5, "bond_A": 2.043, "bader_charge_e": 3.03, "mean_born_charge_e": 6.2, "shift_against_O_pm_per_MV_per_cm": 0.78, "shift_against_O_pm_per_percent_of_strain": -1.14}, "Hf": {"coordination": 6.7, "bond_A": 2.129, "bader_charge_e": 2.73, "mean_born_charge_e": 5.28, "shift_against_O_pm_per_MV_per_cm": 0.78, "shift_against_O_pm_per_percent_of_strain": -1.2}, "Zr": {"coordination": 6.6, "bond_A": 2.14, "bader_charge_e": 2.69, "mean_born_charge_e": 5.34, "shift_against_O_pm_per_MV_per_cm": 0.87, "shift_against_O_pm_per_percent_of_strain": -1.17}, "Ca": {"coordination": 6.7, "bond_A": 2.29, "bader_charge_e": 1.58, "mean_born_charge_e": 2.58, "shift_against_O_pm_per_MV_per_cm": 0.88, "shift_against_O_pm_per_percent_of_strain": -1.64}, "O": {"coordination": 3.3, "bond_A": 2.123, "bader_charge_e": -1.34, "mean_born_charge_e": -2.62}}, "largest_shear_stress_that_the_held_shape_leaves_GPa": 0.3, "anions'_mean_polar_shift_A": 0.283, "effective_polar_frequency_per_cm": 300, "ions'_part_of_the_permittivity_33": {"linear": 20.1, "between fields of ±1 MV/cm": 20.2}, "with_the_ions_clamped": {"e33_C_per_m2": 0.62, "C33_GPa": 438}, "ions'_part_of_e33_C_per_m2": {"linear": -2.29, "between strains of ±0.5%": -2.29}}}, "tetragonal (P4₂/nmc)": {"mean_static_permittivity": {"r²SCAN+rVV10": 38.2, "r²SCAN": 35.1, "PBEsol": 35.3, "HSE06": 33.7}, "static_permittivity's_principal_values": {"r²SCAN+rVV10": [18.2, 47.4, 49.1], "r²SCAN": [18.4, 38.5, 48.4], "PBEsol": [19.3, 39.3, 47.2], "HSE06": [18.3, 34.5, 48.3]}, "mean_optical_permittivity": {"r²SCAN+rVV10": 4.84, "r²SCAN": 4.8, "PBEsol": 5.27, "HSE06": 4.48}, "Hill_bulk_and_shear_moduli_GPa": {"r²SCAN+rVV10": [136, 51]}, "gap_eV": {"r²SCAN+rVV10": 4.36, "r²SCAN": 4.38, "PBEsol": 3.87, "HSE06": 5.57}, "lattice_constants_A": {"r²SCAN+rVV10": [5.275, 5.069, 5.087], "r²SCAN": [5.308, 5.082, 5.102], "PBEsol": [5.266, 5.066, 5.083], "HSE06": [5.303, 5.077, 5.098]}, "share_of_Hf_and_Zr_with_eight_bonds_of_those_that_vacancies_allow": {"r²SCAN+rVV10": 0.35, "r²SCAN": 0.31, "PBEsol": 0.35, "HSE06": 0.27}, "no_value": {"LDA": "It distorted past our own limits for counting it as that phase. It ended 0.30 Å rms from the pure tetragonal phase, with 2 atoms over 0.7 Å from its sites, and 41% of the way to the polar phase."}, "what_explains_them_in_r²SCAN+rVV10": {"volume_per_cation_site_A3": 34.0, "density_g_per_cm3": 8.141, "by_element": {"Ta": {"coordination": 5.5, "bond_A": 1.977, "bader_charge_e": 3.02, "mean_born_charge_e": 6.25, "shift_against_O_pm_per_MV_per_cm": 1.07}, "Hf": {"coordination": 6.3, "bond_A": 2.119, "bader_charge_e": 2.73, "mean_born_charge_e": 5.27, "shift_against_O_pm_per_MV_per_cm": 2.31}, "Zr": {"coordination": 6.3, "bond_A": 2.135, "bader_charge_e": 2.69, "mean_born_charge_e": 5.37, "shift_against_O_pm_per_MV_per_cm": 4.23}, "Ca": {"coordination": 7.6, "bond_A": 2.353, "bader_charge_e": 1.6, "mean_born_charge_e": 2.54, "shift_against_O_pm_per_MV_per_cm": 4.4}, "O": {"coordination": 3.0, "bond_A": 2.11, "bader_charge_e": -1.34, "mean_born_charge_e": -2.63}}, "largest_shear_stress_that_the_held_shape_leaves_GPa": 0.8, "anions'_mean_tetragonal_shift_along_a_b_c_A": [0.33, 0.03, 0.01], "effective_polar_frequency_per_cm": 227, "ions'_part_of_the_permittivity_33": {"linear": 43.4, "between fields of ±1 MV/cm": 70.8}}}, "monoclinic (P2₁/c)": {"mean_static_permittivity": {"r²SCAN+rVV10": 19.2, "r²SCAN": 19.6, "PBEsol": 20.1, "LDA": 19.0, "HSE06": 18.9}, "static_permittivity's_principal_values": {"r²SCAN+rVV10": [15.5, 20.1, 21.9], "r²SCAN": [15.9, 20.5, 22.4], "PBEsol": [16.3, 20.9, 23.1], "LDA": [15.4, 19.8, 21.8], "HSE06": [15.6, 19.7, 21.5]}, "mean_optical_permittivity": {"r²SCAN+rVV10": 4.77, "r²SCAN": 4.73, "PBEsol": 5.16, "LDA": 5.18, "HSE06": 4.41}, "Hill_bulk_and_shear_moduli_GPa": {"r²SCAN+rVV10": [176, 96]}, "gap_eV": {"r²SCAN+rVV10": 4.06, "r²SCAN": 4.04, "PBEsol": 3.52, "LDA": 3.53, "HSE06": 5.16}, "lattice_constants_A": {"r²SCAN+rVV10": [5.268, 5.107, 5.203], "r²SCAN": [5.306, 5.132, 5.201], "PBEsol": [5.276, 5.112, 5.191], "LDA": [5.221, 5.065, 5.156], "HSE06": [5.308, 5.137, 5.185]}, "what_explains_them_in_r²SCAN+rVV10": {"angles_deg": [90.0, 90.0, 99.2], "volume_per_cation_site_A3": 34.54, "density_g_per_cm3": 8.013, "by_element": {"Ta": {"coordination": 6.3, "bond_A": 2.033, "bader_charge_e": 3.02, "mean_born_charge_e": 6.13, "shift_against_O_pm_per_MV_per_cm": 0.55}, "Hf": {"coordination": 6.7, "bond_A": 2.126, "bader_charge_e": 2.72, "mean_born_charge_e": 5.2, "shift_against_O_pm_per_MV_per_cm": 0.53}, "Zr": {"coordination": 6.7, "bond_A": 2.138, "bader_charge_e": 2.68, "mean_born_charge_e": 5.29, "shift_against_O_pm_per_MV_per_cm": 0.58}, "Ca": {"coordination": 6.8, "bond_A": 2.289, "bader_charge_e": 1.58, "mean_born_charge_e": 2.55, "shift_against_O_pm_per_MV_per_cm": 0.48}, "O": {"coordination": 3.3, "bond_A": 2.123, "bader_charge_e": -1.34, "mean_born_charge_e": -2.59}}, "largest_shear_stress_that_the_held_shape_leaves_GPa": 0.6, "effective_polar_frequency_per_cm": 342, "ions'_part_of_the_permittivity_33": {"linear": 15.4, "between fields of ±1 MV/cm": 15.4}}}}, "changes": {"from": "Hf0.5Zr0.5O2, stress-free", "the polar phase's mean static permittivity": {"r²SCAN+rVV10": 1.3, "r²SCAN": 1.7, "PBEsol": 1.3, "LDA": 1.2, "HSE06": 1.9, "methods_agree_on_the_sign": "yes"}, "the polar phase's e33, in C/m²": {"r²SCAN+rVV10": -0.15, "r²SCAN": -0.2, "PBEsol": -0.12, "LDA": -0.15, "HSE06": -0.26, "methods_agree_on_the_sign": "yes"}, "the polar phase's d33 with its plane clamped, in pm/V": {"r²SCAN+rVV10": -0.73, "r²SCAN": -0.85, "PBEsol": -0.62, "LDA": -0.73, "HSE06": -1.0, "methods_agree_on_the_sign": "yes"}, "the tetragonal phase's mean static permittivity": {"r²SCAN+rVV10": -22.0, "r²SCAN": -42.2, "PBEsol": -28.1, "HSE06": -29.2, "methods_agree_on_the_sign": "yes"}, "the monoclinic phase's mean static permittivity": {"r²SCAN+rVV10": 0.7, "r²SCAN": 0.8, "PBEsol": 0.7, "LDA": 0.5, "HSE06": 0.8, "methods_agree_on_the_sign": "yes"}}, "r²SCAN+rVV10_structure_of_the_polar_phase": {"cell_A": [[10.508, 0.0, 0.0], [0.0, 10.066, 0.0], [0.0, 0.0, 10.137]], "fractional_positions": {"Ta": "0.9826 0.9896 0.9962; 0.4825 0.4904 0.5021; 0.5206 0.2580 0.2489; 0.2691 0.4903 0.7565", "Hf": "0.9826 0.9923 0.5005; 0.0199 0.7588 0.2501; 0.9818 0.4935 0.5011; 0.0150 0.2620 0.7510; 0.7349 0.7601 0.4965; 0.7351 0.2609 0.5032; 0.5172 0.7586 0.2526; 0.4861 0.4901 0.0002; 0.5171 0.2578 0.7480; 0.2662 0.9923 0.2490; 0.2369 0.7589 0.0031; 0.2348 0.7630 0.5022; 0.2341 0.2533 0.9986", "Zr": "0.0125 0.7565 0.7482; 0.9853 0.4924 0.0001; 0.0139 0.2603 0.2530; 0.7616 0.9889 0.7501; 0.7656 0.9913 0.2473; 0.7289 0.7542 0.9941; 0.7688 0.4963 0.2494; 0.7382 0.2614 0.9952; 0.4851 0.9884 0.9993; 0.4865 0.9882 0.5052; 0.2655 0.9926 0.7495; 0.2657 0.4922 0.2505; 0.2324 0.2588 0.5012", "Ca": "0.7632 0.4929 0.7481; 0.5103 0.7557 0.7489", "O": "0.8690 0.8592 0.8778; 0.8828 0.8556 0.6237; 0.8680 0.8549 0.3719; 0.8951 0.8652 0.1232; 0.9449 0.5946 0.8283; 0.8229 0.5956 0.5518; 0.9422 0.5880 0.3145; 0.8217 0.5907 0.0737; 0.8821 0.3446 0.8816; 0.8874 0.3491 0.6192; 0.8641 0.3575 0.3748; 0.8850 0.3538 0.1268; 0.9392 0.0850 0.8241; 0.8174 0.0906 0.5647; 0.9328 0.0909 0.3192; 0.8182 0.0844 0.0602; 0.6241 0.9135 0.8810; 0.6353 0.8941 0.6191; 0.6169 0.8989 0.3725; 0.6314 0.8911 0.1281; 0.6792 0.6639 0.8383; 0.5675 0.6477 0.5450; 0.6879 0.6665 0.3130; 0.5627 0.6540 0.0795; 0.6069 0.3813 0.8822; 0.6186 0.3955 0.6125; 0.6070 0.3936 0.3719; 0.6363 0.3907 0.1287; 0.6897 0.1674 0.8101; 0.5692 0.1585 0.5695; 0.6832 0.1677 0.3149; 0.5674 0.1590 0.0822; 0.3563 0.8650 0.8814; 0.3727 0.8610 0.6184; 0.3684 0.8609 0.3727; 0.3822 0.8516 0.1268; 0.4245 0.5695 0.8222; 0.3207 0.5862 0.5740; 0.4350 0.5870 0.3286; 0.3163 0.5856 0.0708; 0.3587 0.3491 0.8733; 0.3818 0.3630 0.6276; 0.3720 0.3543 0.3766; 0.3927 0.3504 0.1288; 0.4345 0.0931 0.8208; 0.3212 0.0979 0.5716; 0.4373 0.1018 0.3142; 0.3156 0.0906 0.0724; 0.1097 0.8906 0.8806; 0.1305 0.8980 0.6252; 0.1184 0.8956 0.3754; 0.1347 0.8992 0.1230; 0.1933 0.6560 0.8137; 0.0721 0.6606 0.5674; 0.1901 0.6638 0.3188; 0.0727 0.6603 0.0735; 0.1264 0.4022 0.8719; 0.1375 0.3981 0.6296; 0.1170 0.3962 0.3760; 0.1374 0.3846 0.1242; 0.1807 0.1606 0.8214; 0.0677 0.1598 0.5698; 0.1843 0.1601 0.3185; 0.0616 0.1490 0.0632"}}, "notes_on_the_results": {"doubts": ["In every method the tetragonal cell has distorted with the cell's own period, and only 27 to 35% of the Hf and Zr that could have eight bonds keep them. That can halve its permittivity.", "The tetragonal phase's ions don't respond linearly to fields of ±1 MV/cm in r²SCAN+rVV10, so its linear values may hold only for much smaller ones."]}, "run_times": ["one phase's search with PET-MAD, and its r²SCAN+rVV10 relaxations in our DFT code, 6 runs (96 atoms): 197 to 1,015 s each on 8 vCPUs (AMD EPYC, Intel Xeon).", "r²SCAN+rVV10 relaxations and responses to fields and strains, for 3 phases, in our DFT code (96 atoms): 4,289 s on 16 vCPUs (AMD EPYC).", "the phases relaxed again in r²SCAN, in our DFT code, with steps from PET-MAD (96 atoms): 176 s on 8 vCPUs (Intel Xeon).", "r²SCAN relaxations and responses to fields and strains, for 3 phases, in our DFT code (96 atoms): 2,469 s on 16 vCPUs (Intel Xeon).", "the phases relaxed again in PBEsol, in our DFT code, with steps from PET-MAD (96 atoms): 120 s on 8 vCPUs (Intel Xeon).", "PBEsol relaxations and responses to fields and strains, for 3 phases, in our DFT code (96 atoms): 1,648 s on 16 vCPUs (Intel Xeon).", "the phases relaxed again in LDA, in our DFT code, with steps from PET-MAD (96 atoms): 165 s on 8 vCPUs (Intel Xeon).", "LDA relaxations and responses to fields and strains, for 2 phases, in our DFT code (96 atoms): 2,574 s on 16 vCPUs (Intel Xeon).", "HSE06 relaxations and responses to fields and strains, for 3 phases, in our DFT code (96 atoms): 521 s on one H100."]}